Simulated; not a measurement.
{"formula": "RbSe2Br6", "space_group": "C2/c", "property": "relaxed structure and formation energy", "method": {"name": "r²SCAN+rVV10", "program": "dft", "known_error": "On compounds with a large volume per atom in our tests, it missed measured formation enthalpies by 0.06 eV per atom and volumes by 1.7% on average. Its competing phases and elements may have used any of our builds. Put on one zero, their energies agreed within 0.13 meV per atom in nine of ten, but about one magnetic run in fifty ended in another state."}, "notes": ["The hull is built from a list of measured and predicted phases of these elements, in the same method. Most of those were relaxed by a learned potential and then loosely by DFT, which in a few left the potential's cell as it was.", "A label such as Br1 counts that element's sites, in the structure's order.", "The formation energy is relative to bcc Rb, trigonal Se and solid Br₂.", "Our list of phases has no other structure of this formula, so none was compared.", "Its gap is called direct or indirect in the zone of the magnetic cell, which is twice as large as the crystal's primitive cell and folds its bands.", "r²SCAN+rVV10 can choose the wrong magnetic order, or give one to a crystal that really has none."], "caution": "Some of these results are doubtful; see the notes after them.", "structure": {"cell": {"a": 14.443, "b": 12.095, "c": 8.066, "beta": 106.2}, "sites": [["Rb", "4e", 0, 0.1952, 0.25], ["Se", "8f", 0.2492, 0.1386, 0.8186], ["Br", "8f", 0.1142, 0.0418, 0.6116], ["Br", "8f", 0.1173, 0.2552, 0.9382], ["Br", "8f", 0.1271, 0.4508, 0.2816]], "relaxed_in": "r²SCAN+rVV10", "before_relaxation": {"source": "a calculated one from the Alexandria database", "space_group": "C2/c", "cell": {"a": 15.116, "b": 12.535, "c": 8.735, "beta": 106.48}, "sites": [["Rb", "4e", 0, 0.1761, 0.25], ["Se", "8f", 0.246, 0.1509, 0.8159], ["Br", "8f", 0.1133, 0.0572, 0.6234], ["Br", "8f", 0.1261, 0.2474, 0.9591], ["Br", "8f", 0.1368, 0.4192, 0.3011]]}}, "values": {"formation_energy_eV_per_atom": -0.475, "energy_above_hull_meV_per_atom": 117, "cohesive_energy_eV_per_atom": 2.16, "band_gap_eV": 0.28, "gap_is_direct": true, "least_direct_gap_eV": 0.28, "density_g_per_cm3": 3.55, "volume_Å3_per_atom": 37.58, "magnetic_order": "antiferromagnetic", "kind_of_order_is_decided_in_this_method": false, "net_moment_μB_per_formula_unit": 0.0, "dimensions_of_bonding": 3, "is_polar": false, "nearest_neighbours_Å": {"Se–Br": 2.41, "Rb–Br": 3.46}, "neighbours": {"Rb": "8 Br at 3.46 to 3.63 Å", "Se": "4 Br at 2.41 to 2.75 Å [SeBr₄ square, uneven bonds, angles 86 to 95°]", "Br1": "1 Se at 2.48 Å and 2 Rb at 3.46 and 3.63 Å", "Br2": "2 Se at 2.67 and 2.75 Å (94° apart) and 1 Rb at 3.48 Å", "Br3": "1 Se at 2.41 Å and 1 Rb at 3.57 Å"}, "lowest_mixture_of_other_formulas": [{"formula": "Rb2SeBr6", "space_group": "Fm-3m", "share_of_atoms": 0.5, "formation_energy_eV_per_atom": -1.057, "structure_is_by_analogy": true}, {"formula": "SeBr4", "space_group": "C2/c", "share_of_atoms": 0.417, "formation_energy_eV_per_atom": -0.154, "structure_is_by_analogy": true}, {"formula": "Se", "share_of_atoms": 0.083}], "energy_above_that_mixture_meV_per_atom": 117}, "notes_on_the_results": {"notes": ["DFT reaches this structure both by itself and after a learned potential has taken the relaxation's first steps. No distortion of lower symmetry was looked for, except any that an order of spins or orbitals brings, so the crystal may be unstable against one.", "The crystal's relaxation moved far from the starting structure.", "Through its 4 Br, Se shares an edge with 1 Se. That count leaves out Rb.", "The magnetic order is undecided, since the lowest states are too close to rank with confidence.", "The gap depends on the order: in r²SCAN+rVV10 and on the same k-points, another state, with a net moment of 1.0 μB per formula unit, has a gap that is 0.09 eV narrower.", "In r²SCAN+rVV10, a gap as narrow as this crystal's is often half the real one, or less."]}, "run_times": {"relaxation_and_ground_state": ["The learned potential PET-MAD, first guess at the structure, which DFT may not use (18 atoms): 18 s on 4 vCPUs (AMD EPYC).", "r²SCAN+rVV10 single point, 24 runs: from 4 s (18 atoms, 30 k-points, light settings) to 61 s (36 atoms, 16 k-points, spin-polarised, light settings) on 16 vCPUs, summing to 8.8 min.", "r²SCAN+rVV10 relaxation, 7 runs (spin-polarised): from 11 s (18 atoms, 60 k-points, 2 steps) to 57 s (36 atoms, 32 k-points, 2 steps) on 16 vCPUs, summing to 3.2 min.", "r²SCAN+rVV10 single point with band energies, 2 runs (36 atoms, 32 k-points, spin-polarised): 2.1 min (bands at 43 k-points) and 4.3 min (bands at 68 k-points) on 16 vCPUs (Intel Xeon).", "Together these used 4.9 vCPU-hours."]}}